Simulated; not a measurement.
{"film": "amorphous InGaZnO₄", "defect": "one added H", "method": "Plane-wave PAW DFT in VASP 6.6.1, with the potentials In_d, Ga_d_GW, Zn, O and H, at 450 eV, in a periodic amorphous cell of about 72 metal atoms, made self-consistent at the one k-point (¼, ¼, ¼). Each run begins with a rough one in PBEsol, which in a charged cell gives a BRMIX warning, as it starts from neutral atoms. Every run is a single point at a structure that r²SCAN relaxed in our DFT code, in a cell that a learned potential had quenched. A defect's structure is a minimum from a search about one site. It needn't be the lowest there, nor its charge the stable one. The cell has one defect for about 100 O, and a uniform background cancels any charge. Its O are matched to the perfect film's by the least movement, which also names any vacant site, and a distance from the defect is from the nearest of that site and its H. r²SCAN and LAK are meta-GGAs, and HSE06 is a screened hybrid. A shift is a core electron's binding energy, as XPS sees it, less its element's mean in the perfect cell. An initial-state shift has no hole, and is that of the depth of r²SCAN's 1s level, for the metals too. A shift with the hole comes from the cost in total energy of taking an electron from one atom's O 1s, In 3d, Ga 2p or Zn 2p shell and out of the cell, while the valence electrons relax, without spin, and the atoms and the other core electrons are held. That cost less the 1s level's depth is set against its mean over eight O, or two atoms of that metal, drawn at random from the perfect cell, and the difference is added to the initial-state shift. A defect's cell is aligned with the perfect one on the levels of the half of the atoms that lie furthest from the defect. The atoms described are any hydroxyl's O, the nearest metal to any H on metal and, where electrons are trapped, the nearby metal or pair of metals whose spheres gain most s electrons in r²SCAN. Beside an H, those must also match the metals that hold the electrons in our DFT code. If that leaves no O or no metal, the most changed one is added, which is that within 4 Å whose 1s level the defect moves most, up or down. In, Ga and Zn count as bonded to O within 2.65, 2.35 and 2.5 Å, and to H within 2.45, 2.2 and 2.25, and H to O within 1.3.", "film's_making": "The film is modelled by 8 cubic, periodic and stoichiometric cells of 168 atoms, with no surface and no hydrogen of their own. A learned potential cooled each from a melt, at 10 K/ps from 1,900 to 700 K, at no pressure. r²SCAN relaxed the cells to zero pressure, though a cube keeps a shear stress of about 1 GPa, and aged them: it put a vacancy (neutral, and +2) or a proton at each O, or a hydride beside each metal atom, relaxed, undid that and relaxed again, and kept any form that was over 0.04 eV lower with no O–O or metal–metal bond. A wider search can still find lower ones. A sputtered or ALD film isn't made so, and its structure may differ.", "known_errors": "An initial-state shift can have the wrong sign beside a defect: in our first 450 or so defects, r²SCAN's hole added 0.4 to 1.0 eV at a hydroxyl, and took 0.3 to 1.0 eV from a metal with trapped electrons, 0.2 ± 0.1 from a hydride's metal and 0.1 ± 0.2 from an O beside a vacancy. Beside a charged defect that was alone, with no free carriers, the shifts would be roughly 0.2 eV higher for each positive charge and lower for each negative one, which can be 100% of them, and that isn't added. The few drawn atoms leave the zero of the shifts with a hole unsure by about 0.04 eV, or 8% of a shift of 0.5 eV. In five defects' cells, a cutoff of 600 eV or four k-points moved r²SCAN's shifts by at most 0.01 eV, or 2% of their mean size. Between gases, such shifts were within about 5% of those of PySCF with all electrons, though each metal had only two or three gases. No larger cell was tried, and no second code has repeated a film.", "lab_check": "Against hydroxyls' measured O 1s shifts in eight crystalline hydroxides and oxyhydroxides, r²SCAN's were 14% (0.16 eV) off on average, mostly too small, which passes our bar of 25%. LAK's and HSE06's were 12% off. In amorphous InGaZnO₄, ZnGa₂O₄ and ZnAl₂O₄, seven separations of O 1s from a metal's line, less the same in that metal's own oxide, were 92% (0.23 eV) off in r²SCAN, which misses that bar, though the sources themselves scatter by 0.1 to 0.3 eV. The shifts of metal–metal bonds in GaSe and InSe had the right sign and were 33% too small, but are too few for a test. No shift at a vacancy or a hydride was checked.", "series": "XPS shifts: added H atoms in amorphous InGaZnO₄", "cell": {"name": "cell 2, site 132", "atoms_with_no_defect": "In24 Ga24 Zn24 O96", "side_Å": 12.93, "film's_density_g/cm³": 5.84}, "charge": "−1", "hydrogen_is": "a hydroxyl", "atoms_within_4_Å_of_the_defect_or_described_below,_by_their_numbers_in_this_cell,_xyz_in_Å": "H 168: 0.00 0.00 0.00; O 156: 0.66 0.42 -0.58; O 132: -2.12 0.39 0.57; Zn 65: -0.50 1.87 -1.33; O 117: 0.89 -0.02 2.28; Zn 59: 2.08 -0.83 -1.17; Zn 58: -1.72 -1.50 1.18; In 1: 2.09 1.25 1.05; O 79: 0.03 -2.58 0.88; O 114: -1.83 0.80 -2.23; O 141: -0.88 2.91 0.30; O 92: 1.10 -2.23 -2.02; O 167: 3.01 -0.98 0.52; Ga 25: -3.05 -0.08 -1.13; Ga 47: -2.16 2.08 1.33; In 3: 1.82 -1.88 2.15; Ga 39: 0.32 -3.29 -0.80; O 101: -2.84 -1.85 -0.39; Zn 60: -0.33 0.81 3.53; O 123: 0.82 2.54 -2.75; O 95: 3.02 0.30 -2.48", "about_this_form": ["In r²SCAN this form's highest filled level lies over the conduction edge or within 0.3 eV of it, so in a larger cell the band may take its electrons.", "Its H is bonded as at charge +1, and metals nearby trap the two further electrons. Except in Ga-rich films with no In, such forms nearly always lie over their site's form at +1 in HSE06, even with the Fermi level at the conduction edge."], "atoms": [{"line": "O 1s of atom 156", "is": "a hydroxyl's O", "neighbours_(and_how_many_O_each_metal_has)": "Zn at 1.99 Å (4 O), Zn at 2.00 Å (4 O), In at 2.32 Å (4 O); H at 0.972 Å", "from_the_defect_Å": 0.97, "in_the_perfect_film": "Zn at 1.98 Å (4 O), Zn at 2.01 Å (4 O), In at 2.09 Å (5 O), Ga at 2.28 Å (5 O)", "moved_from_there_Å": 1.3, "initial-state_shift_in_r²SCAN_eV": 0.26, "of_which_the_change_from_the_perfect_film_eV": 0.35, "shift_with_the_hole_eV": {"r²SCAN": 0.99, "LAK": 1.08, "HSE06": 0.92}}, {"line": "In 3d of atom 1", "is": "a metal with a share of the trapped electrons", "neighbours": "O at 2.14, 2.32, 2.46 and 2.47 Å; nearest metal Zn at 3.04 Å", "from_the_defect_Å": 2.65, "in_the_perfect_film": "O at 2.09, 2.10, 2.23, 2.24 and 2.25 Å; nearest metal Zn at 3.02 Å", "moved_from_there_Å": 1.18, "s_electrons_gained_in_r²SCAN": 0.27, "initial-state_shift_in_r²SCAN_eV": -0.02, "of_which_the_change_from_the_perfect_film_eV": -0.41, "shift_with_the_hole_eV": {"r²SCAN": -0.77, "LAK": -0.74, "HSE06": -0.87}}], "other_atoms_within_4_Å": {"columns": "the atom (and its neighbours), its distance from the defect in Å, its initial-state shift in r²SCAN, and the change in that from the perfect film, in eV", "rows": ["O 132 (Ga2Zn) 2.23 -0.79 0.02", "Zn 65 (4 O) 2.35 -0.31 -0.51", "O 117 (In2Zn) 2.44 -0.70 -0.24", "Zn 59 (4 O) 2.53 -0.03 0.48", "Zn 58 (4 O) 2.57 -0.21 0.32", "O 79 (InGaZn2) 2.72 0.13 0.30", "O 114 (GaZn2) 3.00 -0.60 -0.23", "O 141 (InGaZn, was In2GaZn) 3.05 -0.46 -0.76", "O 92 (GaZn2) 3.21 0.01 0.19", "O 167 (In3Zn, was In2Zn) 3.21 0.03 0.58", "Ga 25 (5 O) 3.25 -0.66 0.02", "Ga 47 (4 O) 3.28 -0.22 -0.19", "In 3 (6 O) 3.39 -0.17 0.02", "Ga 39 (4 O) 3.40 -0.18 0.13", "O 101 (InGaZn) 3.41 -0.54 0.12", "Zn 60 (4 O) 3.64 -0.38 -0.41", "O 123 (Ga2Zn) 3.84 0.39 0.30", "O 95 (Ga2Zn) 3.92 0.55 0.51"]}, "initial-state_shifts_in_r²SCAN_of_the_cell's_95_O_other_than_a_hydroxyl's": {"mean_change_from_the_perfect_film_of_the_10_within_4_Å_eV": 0.08, "greatest_eV": {"here": 0.6, "at_the_same_sites_in_the_perfect_film": 0.64}, "number_over_+0.8_eV": {"here": 0, "at_the_same_sites_in_the_perfect_film": 0}}, "rough_addition_to_the_shifts_beside_the_defect_if_it_were_alone,_with_no_background_or_free_carriers,_as_a_point_charge_in_the_film's_calculated_static_permittivity_eV": -0.2, "mean_seconds_for_one_hole_on_16_vCPUs,_with_the_last_two_starting_from_r²SCAN's_orbitals": {"the start in PBEsol": 212, "r²SCAN": 353, "LAK": 500, "HSE06": 2326}, "run_times": ["r²SCAN ground state, with core levels and field gradients, in VASP, 2 runs (168 to 169 atoms): 759 to 1,333 s each on 16 vCPUs (AMD EPYC).", "single points with a core hole in r²SCAN, then LAK, then HSE06, in VASP, 2 runs (169 atoms): 2,699 to 4,084 s each on 16 vCPUs (AMD EPYC, Intel Xeon).", "LAK ground state, with core levels and field gradients, in VASP (169 atoms): 644 s on 16 vCPUs (AMD EPYC).", "HSE06 ground state, with core levels and field gradients, in VASP (169 atoms): 3,214 s on 16 vCPUs (AMD EPYC)."]}